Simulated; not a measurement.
{"formula": "C8H7Cl2N3S", "space_group": "P-1", "property": "orbital make-up of the electronic states", "method": {"name": "r²SCAN+rVV10, with Löwdin's projections of the states", "program": "our DFT code", "known_error": "In our tests on 61 crystals, our DFT code and VASP agreed within 0.05 eV on a centre and 1 point on a share nine times in ten, but another choice of orbitals often changes a share by 10 to 60% of itself, and typically moves a centre by 0.1 eV, or by 0.3 for an early metal's d and 0.7 for a metal's p."}, "notes": ["Our DFT code projects the states on free atoms' orbitals, made orthogonal by Löwdin's method, and our own script averages over energy, so counts and shares are approximate.", "A shell's centre is the mean energy of the middle 80% of its filled states, over all its element's atoms, and its marks are the means around their 10% and 90% points. Its count includes its share of the bonds, so a formally empty shell has one too.", "Energies are from the valence-band top, and states are counted down to −12 eV. A shell may have gaps between its marks, so its centre is a mean and needn't be a level. Weight in a distant band can pull a mark far out, and the centre too.", "The shares of the highest filled and the lowest empty state are means over any states that are degenerate with them. Those within 0.3 eV can differ, since a flatter band nearby can outweigh that state.", "The rest of the states lies in shells that aren't named, such as most elements' outer s, or in no orbital, as between the atoms.", "The remaining notes are on the crystal's structure and ground state.", "In a crystal of molecules, the gap in r²SCAN+rVV10 was typically 35 to 45% narrower than by G₀W₀ in our tests."], "caution": "Some of these results are doubtful; see the notes after them.", "structure": {"cell": {"a": 7.823, "b": 8.105, "c": 8.277, "alpha": 100.86, "beta": 102.58, "gamma": 94.2}, "sites": [["C", "2i", 0.1031, 0.2412, 0.4085], ["C", "2i", 0.2056, 0.9062, 0.1289], ["C", "2i", 0.2631, 0.8649, 0.9729], ["C", "2i", 0.2838, 0.9868, 0.8764], ["C", "2i", 0.3033, 0.7021, 0.9126], ["C", "2i", 0.3409, 0.9495, 0.7289], ["C", "2i", 0.3609, 0.6607, 0.7644], ["C", "2i", 0.3787, 0.7861, 0.6742], ["H", "2i", 0.0869, 0.4797, 0.3665], ["H", "2i", 0.0974, -0.016, 0.3878], ["H", "2i", 0.1471, 0.332, 0.2096], ["H", "2i", 0.1895, 0.806, 0.1974], ["H", "2i", 0.2527, 0.1134, 0.9195], ["H", "2i", 0.3541, 0.0452, 0.6556], ["H", "2i", 0.3871, 0.5332, 0.7194], ["N", "2i", 0.1232, 0.3638, 0.3259], ["N", "2i", 0.1315, 0.0845, 0.3369], ["N", "2i", 0.1792, 0.0586, 0.1876], ["S", "2i", 0.0536, 0.2729, 0.6002], ["Cl", "2i", 0.2808, 0.5422, 0.023], ["Cl", "2i", 0.4438, 0.7363, 0.4855]], "relaxed_in": "r²SCAN+rVV10", "starting_structure": "a measured one from the Crystallography Open Database"}, "values": {"filled_shells": {"C 2p": {"electrons_per_atom": 2.6, "centre_eV": -5.58, "lower_mark_eV": -10.0, "upper_mark_eV": -1.5}, "H 1s": {"electrons_per_atom": 0.6, "centre_eV": -7.18, "lower_mark_eV": -11.0, "upper_mark_eV": -3.5}, "N 2p": {"electrons_per_atom": 3.6, "centre_eV": -5.89, "lower_mark_eV": -10.6, "upper_mark_eV": -1.1}, "S 3p": {"electrons_per_atom": 4.4, "centre_eV": -1.48, "lower_mark_eV": -4.8, "upper_mark_eV": -0.3}, "Cl 3p": {"electrons_per_atom": 5.1, "centre_eV": -3.76, "lower_mark_eV": -7.0, "upper_mark_eV": -1.9}}, "shares_within_0.3_eV_of_the_valence_band_top_percent": {"S 3p": 37, "C 2p": 31, "N 2p": 26, "Cl 3p": 5, "the rest": 1}, "shares_within_0.3_eV_of_the_conduction_band_bottom_percent": {"C 2p": 63, "N 2p": 24, "S 3p": 4, "Cl 3p": 3, "the rest": 5}, "shares_of_the_highest_filled_state_percent": {"C 2p": 35, "S 3p": 33, "N 2p": 26, "Cl 3p": 5, "the rest": 1}, "shares_of_the_lowest_empty_state_percent": {"C 2p": 63, "N 2p": 24, "S 3p": 4, "Cl 3p": 3, "H 1s": 1, "the rest": 6}}, "ground_state": {"method": "r²SCAN+rVV10", "program": "our DFT code", "energy_above_hull_meV_per_atom": 317, "magnetic_order": "none"}, "notes_on_the_results": {"notes": ["What a shell has below the lowest energy that is counted, as in the 2s bands of N, O and F, is left out, so its count can be short. That limit may run through a band here, so the marks and centres of C 2p, H 1s and N 2p may depend on it."]}, "run_times": {"this_property": ["Our DFT code, r²SCAN+rVV10 single point with density of states (42 atoms, 4×4×4 k-mesh, 392-point k-mesh for the density of states): 89 s on 16 vCPUs (AMD EPYC)."]}}